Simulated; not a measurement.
{"reaction": "[Ce(H₂PO₄)(H₂O)₇]²⁺ + H₂PO₄⁻ ⇌ [Ce(H₂PO₄)₂(H₂O)₆]⁺ + H₂O", "what": "Binding of H₂PO₄⁻, to give Ce(III) with 2 × phosphate, at a net charge of +1", "ligand": {"name": "phosphate", "as_a_neutral_molecule": "H₃PO₄", "SMILES_without_its_movable_protons,_and_with_its_donors_numbered": "[O-:1]P([O-:2])([O-:3])=[O:4]"}, "about": "An equilibrium in water at 25 °C and infinite dilution, of the sort that decides what wet etches, cleans and polishes dissolve and keep in solution. A complex here has one central atom, and is given in its lowest form found, with whatever number of bound waters that has. Ions and ligands are crossed to fill series, so many of these species would really precipitate, polymerise or react further, or form too slowly to be seen, and none of that is considered.", "series": ["Binding of H₂PO₄⁻, to give M(III) with 2 × phosphate, at a net charge of +1", "Binding of L, with a charge of −1, to give Ce(III) with 2 × L, at a net charge of +1", "Binding of H₂PO₄⁻, to give Ce(III) with n × phosphate, at a net charge of +3 − n"], "method": {"solvent": "There are two models of the water, both inside a continuum. The fuller one gives each solute 12 explicit outer waters, beyond any that are bound to its centre. The other has no outer waters. The continuum has no hydrogen bonds, and hydrates small or highly charged ions too weakly, so without outer waters a reaction that neutralises charge is often too favourable by many powers of ten.", "structures": "The learned potential OrbMol-v2, with a cheap continuum and corrections from DFT, searched the number of bound waters, the donors, the protons' places, the shape and the conformation. The lowest forms were then relaxed in B3LYP-D4 by PySCF, in C-PCM water with SMD's radii, with def2-SVP on H to F, def2-TZVP on heavier atoms (less the main groups' f functions), and diffuse functions on N, chalcogens and halogens. They were ranked by their free energy in ωB97M-V, the main method, less 8 kJ/mol for each bound water, which is our estimate of its gain from outer waters. The lowest was given outer waters, as were any close second and any likely form with one or two more bound waters, which may last only among outer ones. The lowest of those was then taken, by that method and the potential's vibrations, or by DFT's own where those were in doubt. It's used in every method. The model with no outer waters uses the form from which that cluster was begun, which needn't be its own lowest. Except under its clusters, a species is described below as it is with no outer waters.", "outer_waters": "The learned potential searched about 250 arrangements of the outer waters on that form, and B3LYP-D4 relaxed the whole of the likeliest cluster in which the solute keeps its protons and ligands. Its vibrations are from one-sided differences of DFT's forces, less the potential's estimate of their anharmonic error. A solute X has the chemical potential of X(H₂O)₁₂, less that of (H₂O)₁₂ at a twelfth of the liquid's concentration. One minimum so stands for the liquid's many arrangements. Bound waters may come off as it relaxes, which leaves more than 12 outer ones, and those further ones are subtracted at water's own chemical potential. The solute's conformation isn't searched again among the waters, so it may keep an inner hydrogen bond that they would really open. A free ligand, or an ion with only water's ligands, usually has the mean of two or three independent searches. Any CCSD(T) value with outer waters is ωB97M-V's, plus what CCSD(T) changes in the reaction without them, in which each proton is for this counted as H₃O⁺ less H₂O. There is none if a species has another form among the waters.", "free_energies": "All methods share the terms for nuclear motion: a rigid rotor with B3LYP-D4's unscaled harmonic vibrations, from differences of its forces, with Grimme's free-rotor entropy for modes under about 100 cm⁻¹. Small imaginary wavenumbers, which waters' nearly free turns often give, count as real. The terms include the spin's multiplicity and the symmetry number, which for a complex and its clusters is that of its donors on the nearest ideal polyhedron, halved if it's chiral and its ligand isn't. A linear complex has the whole molecule's, if that is larger. Other forms, conformers and orbital degeneracy aren't counted. Solutes are at 1 mol/L, and water is the pure liquid.", "stand_ins": "So it searched again, with a closed-shell element standing in for the centre, for the forms and outer waters of [Ce(H₂PO₄)(H₂O)₇]²⁺, and for the forms and outer waters of [Ce(H₂PO₄)₂(H₂O)₆]⁺. DFT relaxed both results with the real element, and the second was taken if it was clearly lower or a new form.", "energies": "Final energies are single points by PySCF, in the def2-TZVPD basis with density fitting, in SMD's continuum of water at 25 °C, with SMD18's radii for Br and I and at least 2 Å for each metal. Elements past Kr have def2's scalar-relativistic core potentials, and there is no other relativity, no spin–orbit coupling and no counterpoise correction. The second continuum is C-PCM, with 1.2 times the van der Waals radii (1.32 Å for H, and at least 2.4 Å for metals) and no surface tensions. The values in a vacuum are on the same structures. There most ions with two or more negative charges don't bind their last electrons, which only the basis holds in. Ce has def2-TZVP, with no diffuse functions. Open shells are unrestricted. Several fillings of the centre's open shell were tried where its levels lie close. ", "water": "With outer waters, a water molecule's chemical potential is the step from (H₂O)₁₂ to (H₂O)₁₃, by the means of about 16 searches of each. Without them, it's that of one molecule in the continuum, at 55.34 mol/L.", "properties": "Charges, spins and Wiberg's bond orders are of ωB97M-V's orbitals in SMD, in intrinsic atomic orbitals that are built on the free atoms' Hartree–Fock orbitals. The frontier levels are that calculation's too, where the lowest empty one is often a diffuse state, and the dipole is about the centre of mass.", "tests": "Of 464 species that were searched again with twice the starts, 13 came out over 14 kJ/mol lower with outer waters, which is 2.5 powers of ten in a constant, and 13 as much higher. The largest fall was 25 kJ/mol. Of 925 searches of outer waters on ions that had several, 1 ended over 25 kJ/mol above their middle one, or the lower of two. Such a stray is left out, but wouldn't be noticed in a complex with a ligand, which nearly always has only one. In 189 reactions with no outer waters, ωB97M-V/def2-QZVPPD was 2.9 kJ/mol from the main method on average (4.2% of their free energies' mean size). In 189 reactions with no outer waters, ωB97M-V by Psi4 was 0.9 kJ/mol from the main method on average (1.3% of their free energies' mean size).", "runs": "The runs below include those on rival forms, whose warnings needn't apply to the forms that are used."}, "results": [{"model": "with 12 outer waters", "equation": "[Ce(H₂PO₄)(H₂O)₇]²⁺ + H₂PO₄⁻ ⇌ [Ce(H₂PO₄)₂(H₂O)₆]⁺ + H₂O", "known_error": "Against 553 binding constants that were measured, or follow from measured constants, ωB97M-V's values with 12 outer waters were 2.5 powers of ten off on average (50% of their mean size), with a mean error of +1.8. The other methods' average misses were: PBE0-D3(BJ) 3.3, r²SCAN-D4 2.9, CCSD(T) 2.5 (on 131). Between like-charged cases that differ only in the ion or the ligand, the 2741 changes were off by 67% of their measured mean size, and 92% of the 1754 of a power of ten or more had the right sign. Within one oxidation state, the 2708 changes were off by 67% of their measured mean size, and 92% of the 1736 of a power of ten or more had the right sign. The check of ωB97M-V, whose marks were 2 powers of ten, 50% and 85%, was missed. For the 270 with a ligand that we class, like this one, as binding by one donor, the mean error was +0.3, with a standard deviation of 1.9. For the 137 with this case's charges, the mean error was +1.3, with a standard deviation of 2.0. For the 12 with this ion, the mean error was +1.8, with a standard deviation of 2.0. For the 30 with this ligand, the mean error was −0.5, with a standard deviation of 2.0.", "scatter": "Independent searches of one solute's outer waters scatter by about 6 kJ/mol, which here is a standard deviation of about 1.5 in the value.", "log₁₀ K of binding": {"ωB97M-V": 4.3, "PBE0-D3(BJ)": 5.1, "r²SCAN-D4": 4.6}, "agreement": "The 3 methods agree in sign, and span 0.8, or 19% of ωB97M-V's value. They share the structures and the model of the water, whose errors aren't in that spread."}, {"model": "with no outer waters", "equation": "[Ce(H₂PO₄)(H₂O)₇]²⁺ + H₂PO₄⁻ ⇌ [Ce(H₂PO₄)₂(H₂O)₆]⁺ + H₂O", "known_error": "Against 553 binding constants that were measured, or follow from measured constants, ωB97M-V's values with no outer waters were 9.3 powers of ten off on average (185% of their mean size), with a mean error of +9.3. The other methods' average misses were: PBE0-D3(BJ) 10.0, r²SCAN-D4 10.1, LC-ωPBE-D3(BJ) 10.4, CCSD(T) 9.1 (on 188). Between like-charged cases that differ only in the ion or the ligand, the 2741 changes were off by 121% of their measured mean size, and 93% of the 1754 of a power of ten or more had the right sign. Within one oxidation state, the 2708 changes were off by 120% of their measured mean size, and 93% of the 1736 of a power of ten or more had the right sign. The check of ωB97M-V, whose marks were 2 powers of ten, 50% and 85%, was missed. For the 270 with a ligand that we class, like this one, as binding by one donor, the mean error was +6.9, with a standard deviation of 5.1. For the 137 with this case's charges, the mean error was +7.7, with a standard deviation of 4.2. For the 12 with this ion, the mean error was +8.8, with a standard deviation of 4.4. For the 30 with this ligand, the mean error was +6.5, with a standard deviation of 3.8.", "log₁₀ K of binding": {"ωB97M-V": 8.7, "PBE0-D3(BJ)": 9.1, "r²SCAN-D4": 9.9, "LC-ωPBE-D3(BJ)": 9.1}, "agreement": "The 4 methods agree in sign, and span 1.2, or 14% of ωB97M-V's value. They share the structures and the model of the water, whose errors aren't in that spread.", "in_another_continuum": {"ωB97M-V in C-PCM": 16.6}}], "free_energy's_parts_kJ_per_mol": {"ωB97M-V energy in a vacuum": -1009.0, "ωB97M-V SMD solvation": 933.6, "B3LYP-D4 nuclear motion, with spin and symmetry": 25.8, "total with no outer waters": -49.6, "ωB97M-V change to the model with outer waters": 24.8, "total with 12 outer waters": -24.7}, "species": [{"species": "[Ce(H₂PO₄)(H₂O)₇]²⁺", "spin": "doublet", "spins_tried": ["doublet"], "ωB97M-V_⟨S²⟩": 0.75, "coordination_number": 8, "shape": "square antiprismatic", "bonds_to_the_centre": [{"donor": "phosphoryl O of H₂PO₄", "B3LYP-D4_lengths_Å": [2.389], "ωB97M-V_bond_orders": [0.51]}, {"donor": "H₂O", "B3LYP-D4_lengths_Å": [2.569, 2.571, 2.58, 2.591, 2.598, 2.601, 2.662], "ωB97M-V_bond_orders": [0.31, 0.32, 0.3, 0.3, 0.29, 0.29, 0.25]}], "ωB97M-V_charges_e": {"Ce": 1.54, "H₂PO₄": -0.71, "H₂O, on average": 0.17}, "ωB97M-V_spin_on_the_centre": 1.01, "the_ligands'_movable_protons_are_on": {"phosphoryl O": 2}, "most_positive_proton": {"on": "O", "ωB97M-V_charge_e": 0.436, "B3LYP-D4_bond_length_Å": 0.972}, "ωB97M-V_levels_eV": {"highest filled": -9.189, "lowest empty": 0.209}, "ωB97M-V_dipole_D": 30.79, "ωB97M-V_SMD_solvation_energy_kJ_per_mol": -1154.5, "B3LYP-D4_zero_point_energy_kJ_per_mol": 539.9, "symmetry_number": 1, "searched": {"relaxations by the learned potential": 1320, "constitutions ranked by DFT": 151, "forms that DFT began to relax": 31}, "other_forms": [{"form": "[Ce(H₂PO₄)(H₂O)₈]²⁺", "spin": "doublet", "shape": "capped square antiprismatic", "donors": {"phosphoryl O of H₂PO₄": 1, "H₂O": 8}, "the_ligands'_movable_protons_are_on": {"phosphoryl O": 2}, "free_energy_above_it_with_no_outer_waters_kJ_per_mol": {"ωB97M-V": 6.8, "PBE0-D3(BJ)": 12.4, "r²SCAN-D4": 2.3, "LC-ωPBE-D3(BJ)": 13.3}}, {"form": "[Ce(H₂PO₄)(H₂O)₆]²⁺", "spin": "doublet", "shape": "capped trigonal prismatic", "donors": {"phosphoryl O of H₂PO₄": 1, "H₂O": 6}, "the_ligands'_movable_protons_are_on": {"phosphoryl O": 2}, "free_energy_above_it_with_no_outer_waters_kJ_per_mol": {"ωB97M-V": 2.5, "PBE0-D3(BJ)": -0.6, "r²SCAN-D4": 2.0, "LC-ωPBE-D3(BJ)": -1.3}}], "forms_compared_with_outer_waters": {"about": "Each is from its own search, and as DFT left it. Their free energies are by ωB97M-V and the learned potential's vibrations, and are unsure by about 10 kJ/mol. ", "forms": [{"form": "[Ce(H₂PO₄)(H₂O)₇]²⁺", "spin": "doublet", "shape": "square antiprismatic", "donors": {"phosphoryl O of H₂PO₄": 1, "H₂O": 7}, "the_ligands'_movable_protons_are_on": {"phosphoryl O": 2}, "free_energy_kJ_per_mol": 0}, {"form": "[Ce(H₂PO₄)(H₂O)₈]²⁺", "spin": "doublet", "shape": "capped square antiprismatic", "donors": {"phosphoryl O of H₂PO₄": 1, "H₂O": 8}, "the_ligands'_movable_protons_are_on": {"phosphoryl O": 2}, "free_energy_kJ_per_mol": 21}]}, "its_clusters_with_outer_waters": [{"hydrogen_bonds_given_to_the_outer_waters": 13, "hydrogen_bonds_taken_from_them": 5, "ωB97M-V_charge_on_them_e": 0.59, "B3LYP-D4_bonds_to_the_centre_Å": {"phosphoryl O of H₂PO₄": [2.413], "H₂O": [2.553, 2.557, 2.584, 2.602, 2.611, 2.621, 2.633]}, "ωB97M-V_chemical_potential_less_that_with_no_outer_waters_kJ_per_mol": -31.7}]}, {"species": "H₂PO₄⁻", "spin": "singlet", "the_ligands'_movable_protons_are_on": {"phosphoryl O": 2}, "most_positive_proton": {"on": "O", "ωB97M-V_charge_e": 0.425, "B3LYP-D4_bond_length_Å": 0.972}, "ωB97M-V_most_negative_donor's_charge_e": -1.15, "ωB97M-V_levels_eV": {"highest filled": -10.237, "lowest empty": 0.925}, "ωB97M-V_dipole_D": 7.3, "ωB97M-V_SMD_solvation_energy_kJ_per_mol": -314.3, "B3LYP-D4_zero_point_energy_kJ_per_mol": 95.9, "symmetry_number": 1, "searched": {"relaxations by the learned potential": 176, "constitutions ranked by DFT": 1, "forms that DFT began to relax": 2}, "its_clusters_with_outer_waters": [{"hydrogen_bonds_given_to_the_outer_waters": 2, "hydrogen_bonds_taken_from_them": 7, "ωB97M-V_charge_on_them_e": -0.21, "ωB97M-V_chemical_potential_less_that_with_no_outer_waters_kJ_per_mol": -25.5}, {"hydrogen_bonds_given_to_the_outer_waters": 2, "hydrogen_bonds_taken_from_them": 8, "ωB97M-V_charge_on_them_e": -0.24, "ωB97M-V_chemical_potential_less_that_with_no_outer_waters_kJ_per_mol": -30.9}, {"hydrogen_bonds_given_to_the_outer_waters": 2, "hydrogen_bonds_taken_from_them": 6, "ωB97M-V_charge_on_them_e": -0.21, "ωB97M-V_chemical_potential_less_that_with_no_outer_waters_kJ_per_mol": -27.9}]}, {"species": "[Ce(H₂PO₄)₂(H₂O)₆]⁺", "spin": "doublet", "spins_tried": ["doublet"], "ωB97M-V_⟨S²⟩": 0.75, "coordination_number": 8, "shape": "square antiprismatic", "bonds_to_the_centre": [{"donor": "phosphoryl O of H₂PO₄", "B3LYP-D4_lengths_Å": [2.416, 2.445], "ωB97M-V_bond_orders": [0.48, 0.44]}, {"donor": "H₂O", "B3LYP-D4_lengths_Å": [2.581, 2.59, 2.605, 2.612, 2.612, 2.616], "ωB97M-V_bond_orders": [0.3, 0.3, 0.28, 0.28, 0.29, 0.28]}], "ωB97M-V_charges_e": {"Ce": 1.47, "H₂PO₄, on average": -0.65, "H₂O, on average": 0.14}, "ωB97M-V_spin_on_the_centre": 1.01, "the_ligands'_movable_protons_are_on": {"phosphoryl O": 4}, "most_positive_proton": {"on": "O", "ωB97M-V_charge_e": 0.437, "B3LYP-D4_bond_length_Å": 0.973}, "ωB97M-V_levels_eV": {"highest filled": -8.875, "lowest empty": 0.313}, "ωB97M-V_dipole_D": 24.26, "ωB97M-V_SMD_solvation_energy_kJ_per_mol": -504.4, "B3LYP-D4_zero_point_energy_kJ_per_mol": 577.3, "symmetry_number": 1, "searched": {"relaxations by the learned potential": 1568, "constitutions ranked by DFT": 176, "forms that DFT began to relax": 31}, "other_forms": [{"form": "[Ce(H₂PO₄)₂(H₂O)₇]⁺", "spin": "doublet", "shape": "tricapped trigonal prismatic", "donors": {"phosphoryl O of H₂PO₄": 2, "H₂O": 7}, "the_ligands'_movable_protons_are_on": {"phosphoryl O": 4}, "free_energy_above_it_with_no_outer_waters_kJ_per_mol": {"ωB97M-V": 6.1, "PBE0-D3(BJ)": 9.4, "r²SCAN-D4": 2.3, "LC-ωPBE-D3(BJ)": 11.7}}, {"form": "[Ce(H₂PO₄)₂(H₂O)₅]⁺", "spin": "doublet", "shape": "capped trigonal prismatic", "donors": {"phosphoryl O of H₂PO₄": 2, "H₂O": 5}, "the_ligands'_movable_protons_are_on": {"phosphoryl O": 4}, "free_energy_above_it_with_no_outer_waters_kJ_per_mol": {"ωB97M-V": 12.0, "PBE0-D3(BJ)": 4.5, "r²SCAN-D4": 10.6, "LC-ωPBE-D3(BJ)": 6.0}}, {"form": "[Ce(H₂PO₄)₂(H₂O)₅]⁺", "spin": "doublet", "shape": "pentagonal bipyramidal", "donors": {"phosphoryl O of H₂PO₄": 2, "H₂O": 5}, "the_ligands'_movable_protons_are_on": {"phosphoryl O": 4}, "free_energy_above_it_with_no_outer_waters_kJ_per_mol": {"ωB97M-V": 20.0, "PBE0-D3(BJ)": 13.3, "r²SCAN-D4": 17.0, "LC-ωPBE-D3(BJ)": 14.9}}], "B3LYP-D4_harmonic_wavenumbers_cm⁻¹": "25 31 43 52 58 64 73 75 85 85 86 92 104 108 110 116 117 125 131 146 154 158 176 192 207 212 220 227 230 234 244 250 258 262 278 297 300 303 305 349 369 371 373 386 389 390 407 411 463 466 479 493 501 508 509 522 752 816 832 842 853 871 891 987 1006 1010 1054 1077 1132 1166 1226 1560 1562 1563 1573 1594 1615 2979 3236 3461 3747 3752 3756 3757 3758 3758 3763 3801 3809 3835 3836 3838 3838", "B3LYP-D4_atoms_Å": "Ce 0.000 0.000 0.000; O -0.411 -0.387 2.349; P -1.217 0.302 3.433; O -2.505 0.914 2.958; O -0.301 1.336 4.203; O -1.504 -0.723 4.637; O 2.214 0.470 0.926; P 2.668 1.156 2.185; O 2.965 0.095 3.344; O 4.078 1.810 1.813; O 1.740 2.172 2.791; O 0.887 1.656 -1.821; O -0.217 2.466 0.835; O -0.725 -2.466 0.229; O -2.528 0.478 0.299; O -1.187 -0.592 -2.250; O 1.708 -1.373 -1.407; H 0.498 1.658 3.678; H -2.262 -1.309 4.471; H 3.508 -0.664 3.071; H 4.493 2.317 2.534; H 1.628 1.318 -2.349; H 1.206 2.489 -1.439; H -1.080 2.623 1.249; H 0.441 2.542 1.564; H -0.651 -2.816 1.132; H -0.278 -3.114 -0.339; H -2.641 0.704 1.263; H -2.861 1.242 -0.197; H -2.149 -0.696 -2.175; H -1.058 0.076 -2.943; H 1.444 -1.574 -2.319; H 2.589 -0.970 -1.479", "forms_compared_with_outer_waters": {"about": "Each is from its own search, and as DFT left it. Their free energies are by ωB97M-V and the learned potential's vibrations, and are unsure by about 10 kJ/mol. ", "forms": [{"form": "[Ce(H₂PO₄)₂(H₂O)₆]⁺", "spin": "doublet", "shape": "square antiprismatic", "donors": {"phosphoryl O of H₂PO₄": 2, "H₂O": 6}, "the_ligands'_movable_protons_are_on": {"phosphoryl O": 4}, "free_energy_kJ_per_mol": 0}, {"form": "[Ce(H₂PO₄)₂(H₂O)₇]⁺", "spin": "doublet", "shape": "capped square antiprismatic", "donors": {"phosphoryl O of H₂PO₄": 2, "H₂O": 7}, "the_ligands'_movable_protons_are_on": {"phosphoryl O": 4}, "free_energy_kJ_per_mol": 4}]}, "its_clusters_with_outer_waters": [{"hydrogen_bonds_given_to_the_outer_waters": 11, "hydrogen_bonds_taken_from_them": 9, "ωB97M-V_charge_on_them_e": 0.28, "B3LYP-D4_bonds_to_the_centre_Å": {"phosphoryl O of H₂PO₄": [2.411, 2.458], "H₂O": [2.539, 2.598, 2.613, 2.641, 2.647, 2.657]}, "ωB97M-V_chemical_potential_less_that_with_no_outer_waters_kJ_per_mol": -44.0}], "the_first_cluster's_B3LYP-D4_atoms_Å": "Ce 0.000 0.000 0.000; O -0.114 -0.699 2.304; P -0.955 -0.501 3.548; O -2.403 -0.156 3.262; O -0.290 0.588 4.471; O -0.872 -1.817 4.436; O 2.117 0.854 0.910; P 2.613 1.321 2.269; O 3.371 0.153 2.999; O 3.759 2.390 2.092; O 1.501 1.900 3.135; O 0.623 1.799 -1.791; O -0.521 2.244 1.292; O -0.597 -2.465 0.133; O -2.590 0.071 0.541; O -1.275 -0.628 -2.245; O 1.882 -1.115 -1.402; H 0.454 1.092 3.996; H -1.088 -2.618 3.877; H 2.966 -0.777 2.836; H 3.412 3.298 1.783; H 1.576 1.672 -1.970; H 0.580 2.697 -1.387; H -1.392 2.379 1.743; H 0.143 2.217 2.022; H -0.863 -2.867 0.987; H -0.189 -3.185 -0.403; H -2.627 -0.002 1.527; H -2.966 0.940 0.333; H -2.135 -1.067 -2.016; H -1.503 0.140 -2.792; H 1.560 -1.540 -2.231; H 2.539 -0.425 -1.647; O 0.602 4.111 -0.289; H 0.043 4.871 -0.510; H 0.076 3.559 0.347; O 2.214 -2.115 2.612; H 1.316 -1.728 2.493; H 2.427 -2.542 1.744; O 3.351 1.169 -1.487; H 3.124 1.168 -0.526; H 4.293 1.379 -1.559; O 1.393 4.547 3.803; H 1.392 3.574 3.629; H 0.461 4.811 3.765; O 2.758 4.690 1.399; H 2.260 4.836 2.239; H 2.049 4.525 0.734; O 0.636 -4.349 -1.430; H 0.142 -5.159 -1.626; H 0.596 -3.804 -2.249; O 0.499 -2.395 -3.363; H -0.243 -1.786 -3.130; H 0.595 -2.362 -4.326; O -2.791 2.524 2.784; H -3.637 2.643 2.327; H -2.772 1.574 3.051; O -3.567 -1.741 -1.265; H -3.353 -1.192 -0.476; H -3.351 -2.649 -1.003; O -3.961 -2.364 2.600; H -3.497 -1.536 2.867; H -4.316 -2.175 1.718; O 2.793 -3.195 0.154; H 2.150 -3.848 -0.181; H 2.583 -2.402 -0.393; O -1.548 -3.600 2.554; H -1.551 -4.564 2.658; H -2.499 -3.321 2.506"}], "run_times": ["a search by a learned potential (OrbMol-v2, with a cheap continuum), with single points by B3LYP-D4 in C-PCM water in PySCF, 2 runs (32 to 39 atoms): 1,316 to 3,131 s each on 16 vCPUs (AMD EPYC).", "relaxation of the likeliest forms by B3LYP-D4 in C-PCM water, in PySCF, 7 runs (26 to 35 atoms): 569 to 5,000 s each on 16 vCPUs (AMD EPYC, Intel Xeon).", "a search by a learned potential (OrbMol-v2, with a cheap continuum), with single points and forces by B3LYP-D4 in C-PCM water in PySCF, 4 runs (32 to 36 atoms): 1,745 to 5,094 s each on 16 vCPUs (AMD EPYC, Intel Xeon).", "a search by a learned potential (OrbMol-v2, with a cheap continuum and a closed-shell stand-in for the centre), with single points by B3LYP-D4 in C-PCM water in PySCF, 2 runs (32 to 39 atoms): 1,985 to 2,973 s each on 16 vCPUs (AMD EPYC).", "a search by a learned potential (OrbMol-v2, with a cheap continuum and a closed-shell stand-in for the centre), with single points and forces by B3LYP-D4 in C-PCM water in PySCF, 4 runs (32 to 36 atoms): 2,460 to 5,015 s each on 16 vCPUs (AMD EPYC, Intel Xeon).", "a search by a learned potential (OrbMol-v2, with a cheap continuum), with single points by B3LYP-D4 in C-PCM water in PySCF, 2 runs (3 to 7 atoms): 18 to 44 s each on 8 vCPUs (AMD EPYC).", "relaxation of the likeliest forms by B3LYP-D4 in C-PCM water, in PySCF, 2 runs (3 to 7 atoms): 17 to 50 s each on 4 vCPUs (AMD EPYC).", "vibrations by B3LYP-D4 in C-PCM water, in PySCF, 2 runs (3 to 7 atoms): 5 to 67 s each on 4 vCPUs (AMD EPYC).", "def2-TZVPD single points in PySCF, in four functionals in SMD water, and in ωB97M-V also in C-PCM and a vacuum, 3 runs (3 to 7 atoms): 11 to 94 s each on 4 vCPUs (AMD EPYC).", "def2-TZVPD single points in PySCF, in four functionals in SMD water, and in ωB97M-V also in C-PCM and a vacuum, 13 runs (23 to 32 atoms): 923 to 2,210 s each on 8 vCPUs (AMD EPYC, Intel Xeon).", "vibrations by B3LYP-D4 in C-PCM water, in PySCF, 13 runs (26 to 36 atoms): 895 to 2,023 s each on 32 vCPUs (AMD EPYC, Intel Xeon).", "a search of outer waters by a learned potential (OrbMol-v2, with a cheap continuum), 7 runs (43 to 72 atoms): 651 to 2,078 s each on 32 vCPUs (AMD EPYC).", "relaxation with outer waters by B3LYP-D4 in C-PCM water, in PySCF, 6 runs (65 to 69 atoms): 2,130 to 6,016 s each on 32 vCPUs (AMD EPYC, Intel Xeon).", "a search of outer waters by a learned potential (OrbMol-v2, with a cheap continuum), with a closed-shell stand-in for the centre, 4 runs (65 to 72 atoms): 1,282 to 2,528 s each on 32 vCPUs (AMD EPYC, Intel Xeon).", "def2-TZVPD single points in PySCF, in three functionals in SMD water, 3 runs (68 to 72 atoms): 1,396 to 2,692 s each on 60 vCPUs (Intel Xeon).", "def2-TZVPD single points in PySCF, in three functionals in SMD water (65 atoms): 1,584 s on 32 vCPUs (AMD EPYC).", "vibrations with outer waters by B3LYP-D4 in C-PCM water, in PySCF, 20 runs (43 to 69 atoms): 1,238 to 3,955 s each on 32 vCPUs (AMD EPYC, Intel Xeon).", "relaxation with outer waters by B3LYP-D4 in C-PCM water, in PySCF, 3 runs (43 atoms): 320 to 361 s each on 16 vCPUs (AMD EPYC, Intel Xeon).", "def2-TZVPD single points in PySCF, in three functionals in SMD water, 3 runs (43 atoms): 411 to 801 s each on 16 vCPUs (AMD EPYC).", "relaxation of the likeliest forms by B3LYP-D4 in C-PCM water, in PySCF, 5 runs (36 atoms): 2,278 to 5,393 s each on 32 vCPUs (AMD EPYC, Intel Xeon).", "def2-TZVPD single points in PySCF, in four functionals in SMD water, and in ωB97M-V also in C-PCM and a vacuum, 9 runs (33 to 36 atoms): 1,203 to 2,311 s each on 16 vCPUs (AMD EPYC, Intel Xeon).", "relaxation with outer waters in PySCF, with no result as it ran out of memory, 2 runs: 850 to 1,130 s each on 32 vCPUs (AMD EPYC).", "relaxation with outer waters by B3LYP-D4 in C-PCM water, in PySCF, 2 runs (72 atoms): 3,582 to 4,057 s each on 60 vCPUs (AMD EPYC, Intel Xeon)."]}